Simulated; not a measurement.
{"formula": "Gd2SiO5", "space_group": "C2/c", "property": "dielectric response", "method": {"name": "r²SCAN finite displacements for the vibrations and the Born charges, by forces and Berry phases, and HSE06 perturbation theory for the electronic permittivity, at 0 K, in its magnetic order", "program": "dft", "known_error": "In our tests of this method on magnetic insulators in which HSE06 gave a value, most of them with a U, the electronic permittivity was typically 5% from the measured one (12 crystals, whose mean errors reached 10%), and the static one typically 7% (15, many measured at room temperature, whose mean errors reached 21%)."}, "notes": ["Perturbation theory here doesn't take r²SCAN with spin, so the electronic permittivity is HSE06's, on the same structure.", "The indices and the reflectance, at normal incidence, hold well below the gap and above the vibrations, and the polarisability is by Clausius and Mossotti's relation. A single permittivity is a mean over directions, and the single index and the reflectance follow from the mean electronic permittivity. The principal indices are listed lowest first, and the birefringence is their spread.", "Tensors have x along a and y in the plane of a and b, and a Born tensor is that of the atom at its site's listed position, with a row for each direction of the field. An element's sites are numbered in the structure's order.", "The listed frequencies are harmonic, at Γ and transverse, with each degenerate set given once. Stability away from Γ wasn't calculated.", "The remaining notes are on the crystal's structure and ground state.", "The gap in r²SCAN is typically 20 to 30% too narrow, by our tests.", "r²SCAN can choose the wrong magnetic order, or give one to a crystal that really has none."], "values": {"static_permittivity": 12.0, "electronic_permittivity": 3.28, "ionic_permittivity": 8.74, "refractive_index": 1.81, "principal_refractive_indices": [1.799, 1.804, 1.833], "birefringence": 0.034, "reflectance_below_the_gap": 0.083, "electronic_polarisability_Å3_per_formula_unit": 11.5, "static_permittivity_tensor": [[11.3, 0, -1.0], [0, 11.9, 0], [-1.0, 0, 12.9]], "electronic_permittivity_tensor": [[3.25, 0, -0.03], [0, 3.26, 0], [-0.03, 0, 3.35]], "born_charges_e": [{"site": "Gd1", "mean": 3.83, "tensor": [[3.43, -0.08, -0.29], [-0.11, 3.93, 0], [-0.31, -0.03, 4.12]]}, {"site": "Gd2", "mean": 3.87, "tensor": [[3.93, 0.43, -0.02], [0.41, 3.69, 0.13], [0.09, 0.12, 3.99]]}, {"site": "Si", "mean": 3.29, "tensor": [[3.53, 0.11, 0.33], [0.05, 3.21, 0.16], [0.17, 0.02, 3.13]]}, {"site": "O1", "mean": -2.45, "tensor": [[-2.84, 0.2, 0.48], [0.28, -2.08, 0.03], [0.47, 0.1, -2.42]]}, {"site": "O2", "mean": -2.11, "tensor": [[-1.44, 0.26, -0.37], [0.28, -2.41, -0.38], [-0.37, -0.3, -2.48]]}, {"site": "O3", "mean": -2.17, "tensor": [[-2.04, -0.44, 0.2], [-0.42, -2.59, 0.1], [0.23, 0.12, -1.87]]}, {"site": "O4", "mean": -2.13, "tensor": [[-1.52, -0.2, -0.32], [-0.16, -2.38, 0.28], [-0.23, 0.26, -2.48]]}, {"site": "O5", "mean": -2.12, "tensor": [[-3.04, 0.29, -0.01], [0.31, -1.35, 0.18], [-0.05, 0.2, -1.97]]}], "infrared_active_frequencies_cm-1": [38, 82, 84, 86, 115, 119, 145, 156, 173, 175, 186, 195, 201, 211, 217, 231, 234, 264, 277, 280, 293, 315, 333, 357, 364, 398, 403, 430, 447, 485, 486, 504, 523, 523, 546, 551, 570, 861, 864, 871, 878, 893, 904, 953, 961], "permittivity_that_each_adds": [0.58, 0.0, 0.12, 0.02, 0.01, 0.08, 0.31, 0.59, 0.21, 0.07, 0.18, 0.0, 0.99, 1.05, 0.84, 0.33, 0.05, 0.18, 0.42, 0.19, 0.57, 0.17, 0.25, 0.19, 0.01, 0.08, 0.0, 0.07, 0.1, 0.19, 0.02, 0.13, 0.01, 0.06, 0.05, 0.09, 0.05, 0.03, 0.07, 0.01, 0.06, 0.08, 0.1, 0.0, 0.16], "other_optical_frequencies_cm-1": [67, 73, 82, 97, 117, 119, 125, 138, 140, 142, 151, 152, 175, 191, 194, 203, 211, 223, 246, 254, 279, 289, 290, 305, 333, 345, 361, 379, 388, 392, 408, 417, 495, 507, 512, 533, 533, 544, 559, 567, 866, 875, 886, 888, 922, 947, 948, 982], "highest_polar_longitudinal_frequency_cm-1": 1046}, "measured": ["Measured on Gd2SiO5 (P21/c): refractive index 1.85.", "Measured on Gd2SiO5 (P21/c): refractive index 1.85 (298 K, Ce-activated)."], "structure": {"cell": {"a": 14.57, "b": 6.811, "c": 10.578, "beta": 122.15}, "sites": [["Gd", "8f", 0.0369, 0.246, 0.4641], ["Gd", "8f", 0.1422, 0.1253, 0.8338], ["Si", "8f", 0.1806, 0.4102, 0.3089], ["O", "8f", 0.0181, 0.0947, 0.8978], ["O", "8f", 0.0909, 0.4966, 0.6465], ["O", "8f", 0.1186, 0.2138, 0.3174], ["O", "8f", 0.1987, 0.4367, 0.9388], ["O", "8f", 0.2049, 0.1433, 0.6729]], "relaxed_in": "r²SCAN", "starting_structure": "a calculated one from the Open Quantum Materials Database"}, "ground_state": {"method": "r²SCAN", "program": "dft", "energy_above_hull_meV_per_atom": 0, "magnetic_order": "antiferromagnetic"}, "notes_on_the_results": {"notes": ["Of the 8.74 that the ions add to the mean permittivity, 1.05 comes from the vibration at 211 cm⁻¹ (kinetic energy 68% O, 16% Si and 15% Gd), 0.99 from that at 201 cm⁻¹ (79% O and 14% Gd) and 0.84 from that at 217 cm⁻¹ (54% O, 28% Gd and 18% Si). The lowest vibration that adds 0.1 or more is at 38 cm⁻¹ (74% Gd and 23% O), and adds 0.58. The polar vibrations' mean frequency, weighted by what each adds and taken over inverse squares, is 123 cm⁻¹.", "The lowest optical vibration's kinetic energy is 74% Gd and 23% O, and the highest one's 59% O and 41% Si.", "The structure's symmetry forbids piezoelectricity.", "For comparison, the crystal was relaxed again and calculated wholly in PBEsol. Its volume there is 1.4% smaller. That gives a mean electronic permittivity of 3.83 and a static one of 13.0, with the lowest vibration at 37 cm⁻¹. That relaxation, and any run in PBEsol with phonons or Berry phases, count in this record's times, but not in its values."]}, "run_times": {"this_property": ["r²SCAN finite-difference Γ-point phonons with their ground state (32 atoms, 24 k-points, spin-polarised): 52 min on 16 vCPUs (AMD EPYC).", "r²SCAN single point with Berry-phase polarisation, 49 runs (32 atoms, 4×4×4 k-mesh, spin-polarised): 3.6 to 14 min each on 16 vCPUs, summing to 4.4 h.", "HSE06 single point (32 atoms, 12 k-points, spin-polarised): 93 s on 16 vCPUs (AMD EPYC).", "HSE06 DFPT permittivity and Born charges with their ground state (32 atoms, 12 k-points, spin-polarised): 24 min on 32 vCPUs (AMD EPYC).", "PBEsol single point (32 atoms, 24 k-points, spin-polarised): 46 s on 4 vCPUs (AMD EPYC).", "PBEsol single point (32 atoms, 100 k-points, spin-polarised): 49 s on 16 vCPUs (AMD EPYC).", "PBEsol relaxation (32 atoms, 24 k-points, spin-polarised, 6 steps): 27 s on 16 vCPUs (AMD EPYC).", "PBEsol single point with band energies, 2 runs (32 atoms, 100 k-points, spin-polarised): 57 s (bands at 11 k-points) and 1.8 min (bands at 65 k-points) on 16 vCPUs (AMD EPYC).", "PBEsol DFPT Γ-point phonons, permittivity and Born charges with their ground state (32 atoms, 30 k-points, spin-polarised): 80 min on 16 vCPUs (AMD EPYC).", "Together these used 120 vCPU-hours."]}}